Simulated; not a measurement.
{"formula": "Mn2GaAl", "space_group": "Pmmm", "property": "phonon-limited electrical resistivity", "method": {"name": "Harmonic phonons and their coupling to each spin's electrons by linear response in PBEsol, without spin–orbit coupling, and then the Boltzmann equation with the spins held in the ground state's order, whose result our own script scales to the converged plasma energies", "program": "dft", "known_error": "It leaves out magnons and disorder of the spins, and in our tests it gave 0.24 to 0.79 times the measured resistivities of seven magnets that are ordered at 300 K, and Fe's current a polarisation of 21%, against 77% measured in a film (arXiv:2412.20531)."}, "notes": ["Ga and Al are ordered here on sites with like surroundings, over which a real sample may mix them at random. The resistivity is the ordered model's. Scattering by disorder is left out, and can far outweigh the phonons', so the disordered alloy's may be many times higher.", "The mesh of phonons stands for a supercell 13 Å wide.", "The resistivity that is given without an axis is the inverse of the conductivity's mean over directions, any mean free path is a mean too, and each plasma energy a root mean square.", "Magnons and disorder of the spins are left out. They add to the resistivity and mix the two spins' currents, the more so the nearer the ordering temperature is, which isn't calculated here.", "A magnet's phonons are interpolated plainly, with no correction from the mesh for the Fermi surface, which can put λ a fifth or more off.", "These numbers are for spins that are held in order, which can itself make directions differ. If the real crystal orders only below 300 K, or not at all, then at 300 K its current isn't polarised, and any disordered moments may scatter more than the phonons do.", "It's in PBEsol since we don't run r²SCAN's linear response on magnets.", "The remaining notes are on the crystal's structure and ground state.", "r²SCAN can give a metal moments that are too large, or that the real one lacks, and can choose the wrong order.", "r²SCAN's large moments on Mn made several metals' volumes over 5% too large in our tests."], "caution": "Some of these results are doubtful; see the notes after them.", "values": {"resistivity_300K_microohm_cm": 16, "resistivity_by_axis_300K_microohm_cm": {"a": 15, "b": 16, "c": 17}, "current_weighted_mean_free_path_300K_nm": 10, "size_of_the_currents_spin_polarisation_percent": 0, "carriers_by_spin": {"each": {"plasma_energy_eV": 2.8, "states_at_fermi_level_per_eV_per_atom": 0.22, "electron_phonon_coupling_lambda": 0.24, "transport_electron_phonon_coupling": 0.25}}}, "structure": {"cell": {"a": 2.784, "b": 3.63, "c": 5.54}, "sites": [["Mn", "2q", 0, 0, 0.2501], ["Ga", "1f", 0.5, 0.5, 0], ["Al", "1h", 0.5, 0.5, 0.5]], "relaxed_in": "r²SCAN", "starting_structure": "a calculated one from the Alexandria database"}, "ground_state": {"method": "r²SCAN", "program": "dft", "energy_above_hull_meV_per_atom": 0, "magnetic_order": "antiferromagnetic"}, "notes_on_the_results": {"notes": ["The values aren't for the structure given, but for the one to which it relaxes again in PBEsol, where its volume is 9.4% smaller and its cell's proportions change by 7%. The moments within its atoms' spheres are 33% below the ground state's.", "The two spins conduct alike along every direction, so the current isn't polarised.", "Any mean free path isn't scaled to the converged plasma energies, and its convergence wasn't checked. With an eighth of the points on the mesh for the Fermi surface, the resistivity differs by up to 1%. For any spin that carries much of the current, the full mesh's density of states is within 3% of the converged one. The phonons' own mesh wasn't refined. At q = (0, 0.25, 0), q = (0, 0.25, 0.5), q = (0.5, 0, 0), q = (0.5, 0, 0.5), q = (0.5, 0.25, 0) and q = (0.5, 0.25, 0.5) in the reciprocal axes of the cell that is given, where a distortion would double the magnetic cell, the phonons are merely interpolated, so an instability there could be missed.", "In PBEsol the crystal relaxed again to a b axis 7% shorter than the ground state's. So a difference from a value for the structure given may be partly the structure's.", "The remaining notes are on the crystal's structure and ground state.", "The crystal's relaxation began in space group P4/mmm with 4 atoms in the primitive cell, and didn't keep that symmetry."]}, "run_times": {"this_property": ["PBEsol single point, 2 runs (8 atoms, spin-polarised): 4 s (72 k-points) and 12 s (900 k-points) on 4 vCPUs (AMD EPYC).", "PBEsol relaxation, 2 runs (8 atoms, 360 k-points, spin-polarised): 5 s (2 steps) and 10 s (7 steps) on 16 vCPUs (AMD EPYC).", "PBEsol DFPT electron–phonon coupling with its ground state and Boltzmann resistivity (8 atoms, 540 k-points, 20-point q-mesh, 10,240-point fine k- and q-mesh, spin-polarised): 23 min on 60 vCPUs (AMD EPYC).", "Together these used 23 vCPU-hours."]}}